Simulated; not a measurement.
{"formula": "Fe2NiPt", "space_group": "I-4m2", "property": "band gap", "method": {"name": "HSE06, without phonons or spin–orbit coupling", "program": "dft", "known_error": "In our tests HSE06 closed several narrow gaps, of up to 0.3 eV, and an optical one of 0.75 eV. A zero can also be false where the real crystal has a lower symmetry."}, "notes": ["The remaining notes are on the crystal's structure and ground state.", "r²SCAN puts the magnetic metals Cr, Fe and Co too low in energy beside many of their compounds, so one that has been made can seem unstable, most of all where that element is among its competing phases.", "r²SCAN can give a metal moments that are too large, or that the real one lacks, and can choose the wrong order."], "values": {"band_gap_eV": 0.0}, "structure": {"cell": {"a": 3.677, "c": 7.495}, "sites": [["Fe", "2a", 0, 0, 0], ["Fe", "2c", 0, 0.5, 0.25], ["Ni", "2b", 0, 0, 0.5], ["Pt", "2d", 0, 0.5, 0.75]], "relaxed_in": "r²SCAN", "starting_structure": "a calculated one from the Alexandria database"}, "ground_state": {"method": "r²SCAN", "program": "dft", "energy_above_hull_meV_per_atom": 48, "band_gap_eV": 0.0, "band_gap_with_spin_orbit_eV": 0.0, "magnetic_order": "ferromagnetic"}, "notes_on_the_results": {"notes": ["Neither spin has a gap at the Fermi level in HSE06.", "The remaining notes are on the crystal's structure and ground state.", "The crystal lies 48 meV per atom above another structure of this formula, one from Alexandria in space group P4/mmm."]}, "run_times": {"this_property": ["HSE06 single point with band energies (4 atoms, 432 k-points, bands at 10 k-points, spin-polarised): 61 s on 16 vCPUs (Intel Xeon).", "HSE06 single point (4 atoms, 432 k-points, spin-polarised): 39 s on 16 vCPUs (Intel Xeon).", "Together these used 27 vCPU-minutes."]}}